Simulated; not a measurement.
{"formula": "Ni3Ti2Te3O16", "space_group": "Cm", "property": "magnetic ground state among collinear orders", "method": {"name": "r²SCAN+U (U = 2.4 eV on Ni and 1.4 eV on Ti)", "program": "dft", "known_error": "On oxides and halides with a U in our tests, it told rightly whether a magnet has a net moment or is an antiferromagnet in 158 of 184, missed measured ordered moments by 0.3 μB on average, and gave an order to 10 of 11 that really have none. Its competing phases and elements may have used any of our builds. Put on one zero, their energies agreed within 0.13 meV per atom in nine of ten, but about one magnetic run in fifty ended in another state."}, "notes": ["The moments are spins alone, and a site's is that within a sphere whose radius is about 0.4 of its atom's shortest bond.", "A label such as Ni1 counts that element's sites, in the structure's order.", "The values with spin–orbit coupling rest on a further run, with no atom moved and the spins started along c. All the others leave it out.", "In our tests on oxides of divalent Mn or Ni, the gap in r²SCAN with a U was mostly too narrow, by up to 1.8 eV."], "caution": "Some of these results are doubtful; see the notes after them.", "structure": {"cell": {"a": 10.481, "b": 5.988, "c": 9.229, "beta": 91.16}, "sites": [["Ni", "2a", 0, 0, 0], ["Ni", "4b", 0.0999, 0.2491, 0.4947], ["Ti", "2a", 0.5409, 0, 0.7505], ["Ti", "2a", 0.8595, 0, 0.3032], ["Te", "2a", 0.3516, 0, 0.5043], ["Te", "4b", 0.2515, 0.2508, 0.0075], ["O", "2a", 0.0107, 0, 0.378], ["O", "2a", 0.1744, 0, 0.1156], ["O", "2a", 0.1936, 0, 0.5981], ["O", "2a", 0.327, 0, 0.9001], ["O", "2a", 0.5023, 0, 0.3935], ["O", "2a", 0.6657, 0, 0.6345], ["O", "2a", 0.6854, 0, 0.1275], ["O", "2a", 0.8232, 0, 0.8901], ["O", "4b", 0.0978, 0.2525, 0.8973], ["O", "4b", 0.277, 0.25, 0.3899], ["O", "4b", 0.3996, 0.2776, 0.1243], ["O", "4b", 0.4394, 0.2105, 0.6364]], "relaxed_in": "r²SCAN+U (U = 2.4 eV on Ni and 1.4 eV on Ti)", "starting_structure": "a calculated one from the Alexandria database"}, "values": {"magnetic_order": "antiferromagnetic", "kind_of_order_is_decided_in_this_method": true, "net_moment_μB_per_formula_unit": 0.0, "site_moments_μB": {"Ni1": [1.69, -1.69], "Ni2": [1.68, -1.68], "O1": [0.04, -0.04], "O2": [0.03, -0.03], "O3": [0.07, -0.07], "O5": [0.07, -0.07], "O6": [0.06, -0.06], "O8": [0.04, -0.04], "O9": [0.03, -0.03], "O11": [0.05, -0.05], "O12": [0.05, -0.05]}, "with_spin_orbit": {"sizes_of_spin_moments_μB": {"Ni": 1.68}}, "without_it_on_the_same_k_points": {"sizes_of_spin_moments_μB": {"Ni": 1.68}}, "list_of_orders": [{"order": "the ground state's order (spins opposed in none of the Ni2–Ni2 pairs at 2.98 Å, none at 3.00 Å, none of the Ni1–Ni2 pairs at 4.90 Å, none at 5.03 Å and all of the Ni2–Ni2 pairs at 5.24 Å)", "energy_meV_per_magnetic_atom": -3.5}, {"order": "spins opposed in none of the Ni2–Ni2 pairs at 2.98 Å, none at 3.00 Å, none of the Ni1–Ni2 pairs at 4.90 Å, all at 5.03 Å and all of the Ni2–Ni2 pairs at 5.24 Å", "energy_meV_per_magnetic_atom": -3.5}, {"order": "spins opposed in none of the Ni2–Ni2 pairs at 2.98 Å, none at 3.00 Å, all of the Ni1–Ni2 pairs at 4.90 Å, none at 5.03 Å and all of the Ni2–Ni2 pairs at 5.24 Å", "energy_meV_per_magnetic_atom": -3.5}, {"order": "spins opposed in all of the Ni2–Ni2 pairs at 2.98 Å, all at 3.00 Å, half of the Ni1–Ni2 pairs at 4.90 Å, half at 5.03 Å and none of the Ni2–Ni2 pairs at 5.24 Å", "energy_meV_per_magnetic_atom": -0.8}, {"order": "parallel spins", "energy_meV_per_magnetic_atom": 0}]}, "ground_state": {"method": "r²SCAN+U", "program": "dft", "energy_above_hull_meV_per_atom": 141}, "notes_on_the_results": {"notes": ["By their coarse meshes of k-points, the list's energies can be several meV off.", "Spins are parallel out to 5.03 Å, and opposed in all of the Ni2–Ni2 pairs at 5.24 Å and in none of the Ni1–Ni1 pairs at 5.99 Å. The spins form alternating (1 0 −2) layers, 2.1 Å apart.", "This is the lowest state found from 14 collinear starts. The list's distances and energies, per Ni, are from rougher runs with fewer k-points, on the structure relaxed from parallel spins. With the full k-points, and relaxed only where that promised a gain, this state lies 3.5 meV per Ni below parallel spins. Relaxing this order promised next to no gain, so its structure is the one to which the parallel start relaxed. The list leaves out further states, from −3.4 up."]}}